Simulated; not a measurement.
{"property": "migration barrier, by several methods", "host": "Ga2O3", "host_structure": "β-phase", "defect": "interstitial B", "charge": 3, "unpaired_electrons": 0, "definition": "The highest point of the lowest path that was found on which the guest can travel without end in at least one direction, counted from the defect's lowest form (a form is a relaxed local minimum), at a fixed charge and spin. As for diffusion in equilibrium, the path needn't pass through that form, though a guest that starts there has to get out of it first. The guest may take a host atom's site while that atom stays beside it (within 3.3 Å for the lowest form, unless the path has a lower one, and about 4.5 Å on the way, or 0.3 Å more in the larger cell). It leaves out the energy to form the defect, and any trapping at others. That path is r²SCAN's, for travel along [0 1 0]. A rough first look in r²SCAN tried the charges +3, +1 and −1. This one was taken as the lowest of those over part of the gap. It needn't be the stable one at a given Fermi level.", "in_every_method": "The structures are r²SCAN's, in fixed supercells on the host's r²SCAN lattice, and the other methods' values are at those. A method shares the doubts of those that it builds on. There is no zero-point, thermal or spin–orbit term, and the two functionals have no added dispersion term. The values are for supercells with no spin polarisation, and a state with opposite moments on two parts of the defect can be lower. A charged cell has a uniform background, and no correction, which would nearly cancel in a barrier.", "check_against_measurements": "The only measured barriers of interstitials in oxides were of H, Li and He in TiO₂, SnO₂ and In₂O₃. The methods agreed far better with each other than with those. The search can miss a lower form or path, which no later method would mend, and a measured barrier can include trapping or be along a harder direction.", "methods": [{"method": "r²SCAN", "program": "dft", "how": "Plane-wave PAW DFT, on the host's r²SCAN lattice, with the supercell fixed and all atoms free. Forms were relaxed from many starts and joined by climbing-image elastic bands, in r²SCAN at 420 eV, in 90 sites with one mean-value k-point. The search then went on from its low forms and hops in 240 sites with one mean-value k-point. In all it took 206 relaxations and 185 bands in r²SCAN. r²SCAN's barrier is from single points on the deciding structures, at 520 eV with 2×2×2 k-points. Those runs were made earlier, and aren't among the times below.", "known_error": "It missed 5 measured barriers in oxides by 0.42 eV on average (at worst 1.16 too low).", "barrier_eV": 1.19}, {"method": "HSE06", "program": "dft", "how": "r²SCAN's value, plus the change from r²SCAN to HSE06 in self-consistent single points, in 90 sites at 520 eV with one mean-value k-point.", "known_error": "It missed 5 measured barriers in oxides by 0.44 eV on average (at worst 1.17 too low).", "barrier_eV": 1.19}, {"method": "RPA+ on r²SCAN's orbitals", "program": "dft", "how": "r²SCAN's value, plus the change from r²SCAN to exact exchange with random-phase correlation and a local short-range correction, evaluated once on r²SCAN's orbitals. That is for the whole cell of 90 sites at 500 eV, without the cores' correlation, at the one k-point (½, ½, 0).", "known_error": "It missed 5 measured barriers in oxides by 0.47 eV on average (at worst 1.16 too low). Another k-point moved its change by up to 0.24 eV in a test with a small gap, and by 0.03 or less in four others.", "barrier_eV": 1.18, "each_run_with_its_scf": ["22.2 minutes on 32 vCPUs, with 22 GiB", "26.3 minutes on 32 vCPUs, with 22 GiB"]}, {"method": "RPA+ on HSE06's orbitals", "program": "dft", "how": "HSE06's value, plus the change from HSE06 to exact exchange with random-phase correlation and a local short-range correction, evaluated once on HSE06's orbitals. That is for the whole cell of 90 sites at 500 eV, without the cores' correlation, at the one k-point (½, ½, 0).", "known_error": "It missed 5 measured barriers in oxides by 0.47 eV on average (at worst 1.16 too low). Other k-points moved its change by up to 0.05 eV in five hops in Si and Ge.", "barrier_eV": 1.19, "each_run_with_its_scf": ["27.6 minutes on 32 vCPUs, with 32 GiB", "32.0 minutes on 32 vCPUs, with 32 GiB"]}, {"method": "CCSD(T) embedded in RPA+", "program": "dft", "how": "The value in RPA+ on HSE06's orbitals, plus the change when coupled cluster with singles, doubles and perturbative triples replaces it for 52 electrons on and around 1 B, 4 O and 2 Ga, in the same cell and at the same k-point. It keeps about 8 to 11 virtual natural orbitals for each occupied one, with an MP2 correction for more. The rest of the crystal stays in RPA+.", "known_error": "It missed 5 measured barriers in oxides by 0.46 eV on average (at worst 1.13 too low). A larger region or more virtual orbitals moved it by up to 0.03 eV in five simple closed-shell hops.", "barrier_eV": 1.2, "each_run_with_its_scf_and_rpa": ["56.6 minutes on 32 vCPUs, with 32 GiB", "55.7 minutes on 32 vCPUs, with 32 GiB"]}], "warnings_in_those_runs": {"correlation_precision": "With these settings, the correlated method runs partly below double precision."}, "structures": {"about": "r²SCAN's places in the smaller cell, in Å, of the atoms near the change, at the minimum and then at the saddle, where like atoms are paired by nearness. The saddle needn't lie beside the minimum, so the arrows needn't show a single hop, and an atom's periodic image may be nearer to the guest than the place that is shown. A star marks CCSD(T)'s region.", "unit_cell_ang": [[12.255, 0.0, 0.0], [0.0, 3.039, 0.0], [-1.386, 0.0, 5.64]], "supercell_ang": [[0.0, -9.117, 0.0], [7.513, -4.558, -5.64], [10.869, 0.0, 5.64]], "atoms": ["B* 0.00 0.00 0.00 → -0.09 -0.58 0.56", "O* 0.05 -1.49 2.60 → 0.17 -1.02 1.91", "O* -1.29 0.00 0.50 → -1.42 -0.19 0.48", "O* 0.70 -1.18 -0.26 → 0.76 -1.38 -0.32", "O* 0.70 1.18 -0.26 → 0.68 1.08 -0.20", "Ga* 1.51 -1.53 1.47 → 1.90 -1.53 1.29", "Ga* -1.83 -1.59 1.97 → -1.98 -1.59 1.95", "Ga -0.10 0.00 4.04 → -0.08 0.09 4.01", "Ga -0.08 -3.04 4.01 → -0.10 -3.16 4.11", "Ga 1.46 0.00 -1.92 → 1.31 0.04 -1.72", "O -0.56 0.00 -2.38 → -0.59 -0.01 -2.43", "Ga -2.12 0.00 -1.34 → -2.05 -0.02 -1.31", "O -0.46 -1.52 5.15 → -0.37 -1.51 5.01", "Ga 1.51 1.53 1.47 → 1.47 1.51 1.39", "O -2.02 0.00 3.22 → -1.99 -0.03 3.21", "O -1.99 -3.04 3.31 → -1.93 -2.98 3.32", "O 0.05 1.50 2.60 → 0.05 1.56 2.62", "O 2.47 0.00 1.63 → 2.60 0.08 1.61", "O -1.45 -3.03 0.75 → -1.51 -3.03 0.75", "O 1.82 0.01 4.33 → 1.82 0.02 4.26", "O 1.82 -3.03 4.28 → 1.80 -3.03 4.24", "O 2.41 -3.07 1.48 → 2.49 -3.16 1.55", "O 0.07 -4.56 2.57 → 0.06 -4.52 2.59", "Ga -1.83 1.60 1.97 → -1.84 1.60 1.98"]}, "run_times": ["r²SCAN single point, in the DFT code, 2 runs (91 atoms): 9 to 10 s each on 16 vCPUs (AMD EPYC).", "HSE06 single point, in the DFT code, 2 runs (91 atoms): 39 to 52 s each on 16 vCPUs (AMD EPYC).", "RPA+ single point on r²SCAN's orbitals, in the DFT code, 2 runs (91 atoms): 1,334 to 1,580 s each on 32 vCPUs (AMD EPYC).", "RPA+ single point on HSE06's orbitals, in the DFT code, 2 runs (91 atoms): 1,657 to 1,924 s each on 32 vCPUs (AMD EPYC).", "CCSD(T) within RPA+ single point on HSE06's orbitals, in the DFT code, 2 runs (91 atoms): 3,343 to 3,397 s each on 32 vCPUs (AMD EPYC)."]}